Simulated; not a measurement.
{"formula": "LaMn3Cr4O12", "space_group": "Im-3", "property": "lattice thermal conductivity", "of": {"temperature_K": 300}, "method": {"name": "the phonons' Boltzmann equation with three-phonon, four-phonon and isotope scattering but none by spins, and wave-like tunnelling between branches, on forces from r²SCAN+U", "program": "The DFT code, phono3py 4.13 and FourPhonon 1.3, with our own scripts for the force constants and the isotopes' scattering", "known_error": "In our test of r²SCAN near 300 K on 44 crystals that are bonded in three dimensions, it lay typically 13% above single crystals' measured values and 50% above polycrystals', and one in ten was off by a factor of 2. None of those was a metal or a magnet, or held hydrogen. Our tests used an earlier version of our scripts."}, "notes": ["The conductivity is a mean over directions, for the perfect lattice as it is at 0 K, whether or not that survives to this temperature.", "The force constants were fitted to the forces in 26 randomly displaced supercells, with Born charges found by perturbation theory with PBEsol+U, on the crystal as relaxed in that, with a U of 2.8 eV on Cr and 3.9 eV on Mn.", "The strongest bonds set the cubic forces' share, which says little of a loosely held atom.", "The carriers' medians are weighted by the heat that each mode carries, and that of the free path needn't be the product of the other two. These medians follow whichever modes still carry the heat, so more scattering can raise them.", "Branches are counted from the lowest at each wavevector.", "The phonons' mesh has 343 wavevectors, and a listed mode's share of the heat is that of all its equivalent wavevectors together. The modes nearest Γ also stand for the longer waves that the mesh misses, so their shares, and those of the lowest frequencies, depend on the mesh.", "Tunnelling between branches is in the conductivity, and is left out of the shares of the heat and of the medians.", "The crystal is taken as perfectly ordered, and any mixing of its elements on one kind of site, as in a solid solution, would usually lower the conductivity, and greatly if their masses differ widely.", "The heat capacity and the diffusivity too are the vibrations' alone.", "Wavevectors q are in the reciprocal axes of the conventional cell.", "The remaining notes are on the crystal's structure and ground state.", "In our tests on oxides, the gap in r²SCAN with a U missed measured ones by 0.5 eV on average, and was about as often too wide as too narrow.", "r²SCAN+U can choose the wrong magnetic order, or give one to a crystal that really has none."], "values": {"conductivity_W_per_m_K": 18, "isotopically_pure_conductivity_W_per_m_K": 18, "conductivity_in_100_nm_grains_W_per_m_K": 7.7, "frequency_below_which_heat_is_carried_in_100_nm_grains_cm-1": {"50%": 103, "90%": 294}, "percent_of_heat_by_the_lowest_three_branches_in_100_nm_grains": 63, "lattice_thermal_diffusivity_mm2_per_s": 5.9, "isochoric_heat_capacity_MJ_per_m3_K": 3.01, "heat_carriers": {"median_free_path_nm": 120, "median_speed_km_per_s": 4.1, "median_lifetime_ps": 30, "percent_of_heat_capacity_that_carries_half_the_heat": 0.31}, "frequency_below_which_heat_is_carried_cm-1": {"50%": 70, "90%": 212}, "percent_of_heat_by_frequency_cm-1": {"0 to 50": 25, "50 to 100": 49, "100 to 150": 12, "150 to 200": 3, "200 to 250": 3, "250 to 300": 4, "over 300": 4}, "percent_of_heat_by_branch": {"1": 36, "2": 22, "3": 25, "4": 0, "5": 0, "6": 2, "7 to 60": 14}, "modes_that_carry_the_most_heat": [{"branch": 1, "at": "q = (1/7, 1/7, 0)", "equivalent_wavevectors": 12, "frequency_cm-1": 39, "speed_km_per_s": 4.2, "lifetime_ps": 150, "percent_of_heat": 18.8}, {"branch": 3, "at": "q = (1/7, 1/7, 0)", "equivalent_wavevectors": 12, "frequency_cm-1": 71, "speed_km_per_s": 7.5, "lifetime_ps": 44, "percent_of_heat": 18.1}, {"branch": 2, "at": "q = (1/7, 1/7, 0)", "equivalent_wavevectors": 12, "frequency_cm-1": 42, "speed_km_per_s": 4.4, "lifetime_ps": 43, "percent_of_heat": 6.3}, {"branch": 1, "at": "q = (2/7, 1/7, 1/7)", "equivalent_wavevectors": 24, "frequency_cm-1": 67, "speed_km_per_s": 3.9, "lifetime_ps": 30, "percent_of_heat": 5.1}, {"branch": 3, "at": "q = (2/7, 1/7, 1/7)", "equivalent_wavevectors": 24, "frequency_cm-1": 116, "speed_km_per_s": 5.5, "lifetime_ps": 14, "percent_of_heat": 4.7}, {"branch": 1, "at": "q = (2/7, 0, 0)", "equivalent_wavevectors": 6, "frequency_cm-1": 54, "speed_km_per_s": 4.1, "lifetime_ps": 80, "percent_of_heat": 4.2}, {"branch": 2, "at": "q = (2/7, 1/7, 1/7)", "equivalent_wavevectors": 24, "frequency_cm-1": 69, "speed_km_per_s": 3.9, "lifetime_ps": 25, "percent_of_heat": 4.1}, {"branch": 2, "at": "q = (2/7, 0, 0)", "equivalent_wavevectors": 6, "frequency_cm-1": 55, "speed_km_per_s": 4.1, "lifetime_ps": 55, "percent_of_heat": 2.8}], "heat_capacity_weighted_anharmonic_linewidth_percent_of_frequency": 0.97, "cubic_forces_at_classical_thermal_displacements_percent_of_harmonic": 13, "four_phonon_percent_of_heat_carrying_phonons_scattering": 4, "tunnelling_percent_of_conductivity": 2}, "structure": {"cell": {"a": 7.409}, "sites": [["La", "2a", 0, 0, 0], ["Mn", "6b", 0, 0.5, 0.5], ["Cr", "8c", 0.25, 0.25, 0.25], ["O", "24g", 0, 0.1772, 0.3098]], "relaxed_in": "r²SCAN+U (U = 1.7 eV on Mn and 1 eV on Cr)", "starting_structure": "a calculated one from the Materials Project"}, "ground_state": {"method": "r²SCAN+U", "program": "dft", "energy_above_hull_meV_per_atom": 0, "magnetic_order": "antiferromagnetic", "kind_of_order_is_decided_in_this_method": false}, "notes_on_the_results": {"notes": ["The isotopes' scattering is by Tamura's formula, with each atom's density of modes from our own sum over 16,666 wavevectors, in place of phono3py's widths.", "The forces are those of the antiferromagnetic state that was calculated, at 0 K. Its spins or orbitals then have less symmetry than the crystal, so the fit averages the force constants over their domains, and misses the harmonic forces by 3.8%. Heat that the spins carry is left out, and so is their scattering of phonons. That scattering would lower the lattice's part, above all where the spins are disordered. In our test at 300 K, MnF₂, MnO and MnTe, and NiO and Fe₂O₃ with a U, came out at 0.7 to 1.4 times their measured conductivities, but Cr₂O₃ at 3.4 times.", "The conductivity may not be converged, since the mesh of phonons has only 343 wavevectors.", "The conductivity would be 4% higher without four-phonon scattering, and unchanged in the relaxation-time approximation.", "Our own correction for the longest sound waves, which phono3py's mesh samples poorly, gives 21% of the conductivity.", "The grains' walls are taken to scatter every phonon. The conductivity in grains includes 0.44 W/(m K) of tunnelling, which was calculated again with the walls' scattering added to the modes' widths.", "By the fitted force constants, the lowest optical mode at Γ is 114 cm⁻¹, with 77% of its kinetic energy on Mn and 12% on La; and the lowest mode of the waves that double the cell, at N, is 104 cm⁻¹, moving the atoms mostly across the wavevector, with 59% of its kinetic energy on La, 21% on Mn and 12% on Cr. A mode can be low because its atoms are heavy, so these shares needn't show which atom is held most loosely.", "A separate calculation of its harmonic spectrum, by frozen waves, found no imaginary mode at its own wavevectors."]}, "run_times": {"this_property": ["Drawing of randomly displaced supercells: 4 s on 4 vCPUs (Intel Xeon).", "r²SCAN+U single point, 30 runs (spin-polarised): from 73 s (120 atoms, 6 k-points) to 10 min (200 atoms, 12 k-points) on 16 vCPUs (AMD EPYC), summing to 88 min.", "PBEsol+U single point, 2 runs (40 atoms, 3×3×3 k-mesh, spin-polarised): 18 to 21 s each on 4 vCPUs (AMD EPYC).", "PBEsol+U single point (40 atoms, 5×5×5 k-mesh, spin-polarised): 14 s on 16 vCPUs (AMD EPYC).", "PBEsol+U search for the lowest filling of the orbitals (40 atoms, 2×2×2 k-mesh, spin-polarised, light settings): 38 s on 4 vCPUs (AMD EPYC).", "PBEsol+U relaxation (40 atoms, 3×3×3 k-mesh, spin-polarised, 7 steps): 22 s on 16 vCPUs (AMD EPYC).", "PBEsol+U single point with band energies, 2 runs (40 atoms, 5×5×5 k-mesh, spin-polarised): 22 s (bands at 2 k-points) and 28 s (bands at 15 k-points) on 16 vCPUs (AMD EPYC).", "PBEsol+U DFPT permittivity and Born charges with their ground state (40 atoms, 54 k-points, further k-points of its own for the field's response, spin-polarised): 87 s on 16 vCPUs (AMD EPYC).", "phono3py and FourPhonon, phonon Boltzmann transport with three-phonon scattering and randomly sampled four-phonon processes, after a fit of force constants to given forces (20 atoms, 343 three-phonon q-points): 2.0 min on 16 vCPUs (AMD EPYC).", "Together these used 25 vCPU-hours."]}}